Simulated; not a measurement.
{"formula": "TiNi2Pt8", "space_group": "C2/m", "property": "orbital make-up of the electronic states", "method": {"name": "r²SCAN, with Löwdin's projections of the states", "program": "our DFT code", "known_error": "In our tests on 61 crystals, our DFT code and VASP agreed within 0.05 eV on a centre and 1 point on a share nine times in ten, but another choice of orbitals often changes a share by 10 to 60% of itself, and typically moves a centre by 0.1 eV, or by 0.3 for an early metal's d and 0.7 for a metal's p."}, "notes": ["Our DFT code projects the states on free atoms' orbitals, made orthogonal by Löwdin's method, and our own script averages over energy, so counts and shares are approximate.", "A shell's centre is the mean energy of the middle 80% of its filled states, over all its element's atoms, and its marks are the means around their 10% and 90% points. Its count includes its share of the bonds, so a formally empty shell has one too.", "Energies are from the Fermi level, and states are counted down to −12 eV, or −17 for Ti 3d. A shell may have gaps between its marks, so its centre is a mean and needn't be a level. Weight in a distant band can pull a mark far out, and the centre too.", "Densities of states are of both spins, and are converged to about 5%, except beside narrow peaks and in dips. Those at the Fermi level are averaged over about 0.1 eV, so beside a steep edge they take in its tail.", "The rest of the states lies in shells that aren't named, such as most elements' outer s, or in no orbital, as between the atoms. Most metals' empty p shells aren't projected on, so their neighbours' counts and shares take in part of that weight.", "These states are calculated without spin–orbit coupling, which would split Pt 5d.", "The remaining notes are on the crystal's structure and ground state.", "r²SCAN can give a metal moments that are too large, or that the real one lacks, and can choose the wrong order."], "values": {"filled_shells": {"Ti 3d": {"electrons_per_atom": 2.7, "centre_eV": -3.04, "lower_mark_eV": -6.2, "upper_mark_eV": -0.7}, "Ni 3d": {"electrons_per_atom": 8.7, "centre_eV": -1.98, "lower_mark_eV": -4.1, "upper_mark_eV": -0.5}, "Pt 5d": {"electrons_per_atom": 9.0, "centre_eV": -3.66, "lower_mark_eV": -6.2, "upper_mark_eV": -1.0}}, "states_at_the_fermi_level_per_eV_per_atom": 0.9, "mean_states_per_eV_per_atom_in_ranges_from_the_fermi_level": {"−1.5 to 0 eV": 1.21, "−0.3 to 0 eV": 0.92, "0 to 0.3 eV": 0.93, "0 to 1.5 eV": 0.68}, "shares_at_the_fermi_level_percent": {"Pt 5d": 57, "Ni 3d": 28, "Ti 3d": 6, "the rest": 9}, "states_at_the_fermi_level_per_eV_per_atom_of_its_element": {"Ti 3d": 0.59, "Ni 3d": 1.36, "Pt 5d": 0.71}}, "structure": {"cell": {"a": 13.863, "b": 3.904, "c": 6.154, "beta": 106.48}, "sites": [["Ti", "2a", 0, 0, 0], ["Ni", "4i", 0.2764, 0, 0.3662], ["Pt", "4i", 0.0985, 0, 0.4496], ["Pt", "4i", 0.1818, 0, 0.9192], ["Pt", "4i", 0.3628, 0, 0.8126], ["Pt", "4i", 0.4528, 0, 0.2735]], "relaxed_in": "r²SCAN", "starting_structure": "a calculated one from the Alexandria database"}, "ground_state": {"method": "r²SCAN", "program": "our DFT code", "energy_above_hull_meV_per_atom": 49, "magnetic_order": "ferromagnetic"}, "notes_on_the_results": {"notes": ["Within 1.5 eV of the Fermi level the density of states, per eV and atom and averaged over about 0.1 eV, is highest (1.53) at the lower end of that range. Within 1.5 eV of the Fermi level it is lowest (0.53) at +0.85 eV."]}, "run_times": {"this_property": ["Our DFT code, r²SCAN single point with density of states (11 atoms, 600 k-points, 3,564-point k-mesh for the density of states, spin-polarised): 3.6 min on 16 vCPUs (AMD EPYC)."]}}